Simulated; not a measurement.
{"formula": "C26H30N12O8", "space_group": "P-1", "property": "orbital make-up of the electronic states", "method": {"name": "r²SCAN+rVV10, with Löwdin's projections of the states", "program": "our DFT code", "known_error": "In our tests on 61 crystals, our DFT code and VASP agreed within 0.05 eV on a centre and 1 point on a share nine times in ten, but another choice of orbitals often changes a share by 10 to 60% of itself, and typically moves a centre by 0.1 eV, or by 0.3 for an early metal's d and 0.7 for a metal's p."}, "notes": ["Our DFT code projects the states on free atoms' orbitals, made orthogonal by Löwdin's method, and our own script averages over energy, so counts and shares are approximate.", "A shell's centre is the mean energy of the middle 80% of its filled states, over all its element's atoms, and its marks are the means around their 10% and 90% points. Its count includes its share of the bonds, so a formally empty shell has one too.", "What a shell has below the lowest energy that is counted, as in the 2s bands of N, O and F, is left out, so its count can be short.", "Energies are from the valence-band top, and states are counted down to −12 eV. A shell may have gaps between its marks, so its centre is a mean and needn't be a level. Weight in a distant band can pull a mark far out, and the centre too.", "The shares of the highest filled and the lowest empty state are means over any states that are degenerate with them. Those within 0.3 eV can differ, since a flatter band nearby can outweigh that state.", "The rest of the states lies in shells that aren't named, such as most elements' outer s, or in no orbital, as between the atoms.", "The remaining notes are on the crystal's structure and ground state.", "In a crystal of molecules, the gap in r²SCAN+rVV10 was typically 35 to 45% narrower than by G₀W₀ in our tests."], "values": {"filled_shells": {"C 2p": {"electrons_per_atom": 2.5, "centre_eV": -5.24, "lower_mark_eV": -9.7, "upper_mark_eV": -1.4}, "H 1s": {"electrons_per_atom": 0.6, "centre_eV": -5.99, "lower_mark_eV": -9.9, "upper_mark_eV": -2.3}, "O 2p": {"electrons_per_atom": 4.7, "centre_eV": -3.2, "lower_mark_eV": -7.3, "upper_mark_eV": -0.6}, "N 2p": {"electrons_per_atom": 3.7, "centre_eV": -4.41, "lower_mark_eV": -9.4, "upper_mark_eV": -0.7}}, "shares_within_0.3_eV_of_the_valence_band_top_percent": {"N 2p": 48, "C 2p": 20, "O 2p": 15, "H 1s": 4, "the rest": 13}, "shares_within_0.3_eV_of_the_conduction_band_bottom_percent": {"N 2p": 47, "C 2p": 43, "O 2p": 6, "the rest": 4}, "shares_of_the_highest_filled_state_percent": {"N 2p": 46, "C 2p": 21, "O 2p": 16, "H 1s": 4, "the rest": 13}, "shares_of_the_lowest_empty_state_percent": {"N 2p": 50, "C 2p": 40, "O 2p": 6, "the rest": 4}}, "structure": {"cell": {"a": 5.101, "b": 11.379, "c": 12.12, "alpha": 74.41, "beta": 87.32, "gamma": 86.57}, "sites": [["C", "2i", 0.0073, 0.496, 0.3411], ["C", "2i", 0.0203, 0.8335, 0.5373], ["C", "2i", 0.038, 0.1534, 0.0962], ["C", "2i", 0.0644, 0.8394, 0.3162], ["C", "2i", 0.1039, 0.4787, 0.4614], ["C", "2i", 0.1454, 0.1008, 0.6405], ["C", "2i", 0.1868, 0.774, 0.9683], ["C", "2i", 0.192, 0.4419, 0.2652], ["C", "2i", 0.2324, 0.7751, 0.4935], ["C", "2i", 0.3473, 0.028, 0.7201], ["C", "2i", 0.3588, 0.7072, 0.9128], ["C", "2i", 0.4099, 0.3606, 0.9234], ["C", "2i", 0.4187, 0.7074, 0.1309], ["H", "2i", 0.0055, 0.8297, 0.6279], ["H", "2i", 0.0249, 0.4064, 0.7019], ["H", "2i", 0.0785, 0.8437, 0.2257], ["H", "2i", 0.162, 0.3825, 0.4987], ["H", "2i", 0.1843, 0.5432, 0.6578], ["H", "2i", 0.1696, 0.0882, 0.9602], ["H", "2i", 0.2345, 0.4213, 0.1118], ["H", "2i", 0.282, 0.5292, 0.4568], ["H", "2i", 0.2468, 0.4167, 0.8798], ["H", "2i", 0.3402, 0.0932, 0.2731], ["H", "2i", 0.3362, 0.7076, 0.8244], ["H", "2i", 0.3526, 0.0392, 0.0857], ["H", "2i", 0.3857, 0.7253, 0.5494], ["H", "2i", 0.445, 0.7082, 0.2192], ["H", "2i", 0.5038, 0.9538, 0.5948], ["O", "2i", 0.0675, 0.1587, 0.1957], ["O", "2i", 0.1034, 0.4594, 0.1605], ["O", "2i", 0.3557, 0.0377, 0.8197], ["O", "2i", 0.4016, 0.3882, 0.2954], ["N", "2i", 0.169, 0.104, 0.5295], ["N", "2i", 0.1964, 0.088, 0.0425], ["N", "2i", 0.2168, 0.7744, 0.0769], ["N", "2i", 0.2544, 0.7771, 0.383], ["N", "2i", 0.4399, 0.3597, 0.0324], ["N", "2i", 0.4925, 0.0469, 0.3218]], "relaxed_in": "r²SCAN+rVV10", "starting_structure": "a measured one from the Crystallography Open Database"}, "ground_state": {"method": "r²SCAN+rVV10", "program": "our DFT code", "energy_above_hull_meV_per_atom": 191, "magnetic_order": "none"}, "notes_on_the_results": {"notes": ["The remaining notes are on the crystal's structure and ground state.", "Its volume ends 8% smaller than in the measured structure from which it began. The calculation leaves out thermal and zero-point expansion."]}, "run_times": {"this_property": ["Our DFT code, r²SCAN+rVV10 single point with density of states (76 atoms, 45 k-points, 275-point k-mesh for the density of states): 5.1 min on 16 vCPUs (Intel Xeon)."]}}